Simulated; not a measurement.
{"formula": "Rh3In2Sb", "space_group": "Cmcm", "property": "Mössbauer parameters", "of": {"nucleus": "121Sb"}, "method": {"name": "r²SCAN", "program": "dft", "known_error": "In our tests its isomer shifts missed 16 measured ones by 0.5 mm/s on average, and its quadrupole couplings missed 83 measured ones of various elements, three of them Sb's, by 10% in the median."}, "notes": ["The parameters are for atoms at rest. Velocities are for the γ ray of 37.13 keV. The coupling is eQVzz, for the ground level's tabulated quadrupole moment Q of −543 mb (Stone, IAEA, INDC(NDS)-0833, 2021).", "The isomer shift is against InSb, from the density at the nucleus by a straight line that is fitted to the measured shifts of 16 sites. In our tests that line put InSb itself at +0.47 mm/s, and not at zero. How well it ranks similar crystals hasn't been tested.", "Spin–orbit coupling is left out, which can move the gradients at and beside In and Sb. In our tests it moved some heavy elements' by next to nothing, and Bi's in Bi₂Se₃ by over half."], "structure": {"cell": {"a": 11.653, "b": 6.75, "c": 5.839}, "sites": [["Rh", "4a", 0, 0, 0], ["Rh", "8e", 0.3513, 0, 0], ["In", "8g", 0.1755, 0.1604, 0.25], ["Sb", "4c", 0, 0.6838, 0.25]], "relaxed_in": "r²SCAN", "starting_structure": "a calculated one from the Alexandria database"}, "values": {"sites": {"Sb": {"isomer_shift_mm_per_s": 1.65, "quadrupole_coupling_mm_per_s": 3.49, "Vzz_1e21_V_per_m2": -7.97, "asymmetry": 0.28, "Vzz_axis": "along b"}}}, "ground_state": {"method": "r²SCAN", "program": "dft", "energy_above_hull_meV_per_atom": 111, "magnetic_order": "none"}, "notes_on_the_results": {"notes": ["By Löwdin's projections, Sb's valence shell holds 1.50 s and 3.09 p electrons, of which the p orbital along the axis of Vzz holds 1.08 electrons, and the two across it 1.01 each on average. These counts move charge from anions to cations, so they compare only between sites with like neighbours, and to about 0.03 electron. In our tests an imbalance of under 0.2 electron followed the gradient poorly. In a few test crystals an s electron was worth about −19 mm/s of shift, and a p electron +1."]}, "run_times": {"this_property": ["r²SCAN single point with electric field gradients (12 atoms, 900 k-points): 23 s on 16 vCPUs (Intel Xeon).", "r²SCAN single point with electric field gradients (12 atoms, 360 k-points): 53 s on 4 vCPUs (Intel Xeon).", "r²SCAN single point (12 atoms, 360 k-points): 87 s on 4 vCPUs (Intel Xeon).", "Together these used 15 vCPU-minutes."]}}